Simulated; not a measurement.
{"formula": "CaV2(P2O7)2", "space_group": "P-1", "property": "band gap and magnetic moments under pressure", "method": {"name": "r²SCAN+U (U = 1 eV on V), from cells of slightly less and more volume with the shape and atoms relaxed, at 0 K", "program": "dft", "known_error": "In our tests of r²SCAN on nine mostly stiff crystals without moments, the gap's dE/d ln V was on average 1.0 eV from the measured one and its dE/dP 7 meV per GPa, though a soft crystal's error per GPa can be many times that, and those tests say nothing of a magnet's slopes."}, "notes": ["The remaining notes are on the crystal's structure and ground state.", "In our tests on oxides, the gap in r²SCAN with a U missed measured ones by 0.5 eV on average, and was about as often too wide as too narrow.", "r²SCAN+U can choose the wrong magnetic order, or give one to a crystal that really has none."], "caution": "The crystal's structure or ground state is in some doubt; see the notes after the results.", "values": {"gap_slope_with_pressure_meV_per_GPa": -14.7, "gap_slope_with_log_volume_eV": 1.07, "least_direct_gap_slope_with_log_volume_eV": 1.23, "log_moment_slope_with_log_volume": 0.07, "hydrostatic_bulk_modulus_GPa": 72.9}, "structure": {"cell": {"a": 4.793, "b": 7.057, "c": 7.834, "alpha": 89.27, "beta": 87.98, "gamma": 72.95}, "sites": [["Ca", "1a", 0, 0, 0], ["V", "1b", 0, 0, 0.5], ["V", "1e", 0.5, 0.5, 0], ["P", "2i", 0.0318, 0.3848, 0.2478], ["P", "2i", 0.3855, 0.2145, 0.7142], ["O", "2i", 0.0828, 0.2138, 0.3686], ["O", "2i", 0.1106, 0.661, 0.9147], ["O", "2i", 0.1808, 0.0836, 0.7243], ["O", "2i", 0.1973, 0.4336, 0.662], ["O", "2i", 0.307, 0.4416, 0.2074], ["O", "2i", 0.3859, 0.8365, 0.4265], ["O", "2i", 0.5047, 0.2255, 0.8929]], "relaxed_in": "r²SCAN+U (U = 1 eV on V)", "starting_structure": "a guess, made by putting other elements into another crystal's structure, and relaxing or resizing it with learned potentials"}, "ground_state": {"method": "r²SCAN+U", "program": "dft", "energy_above_hull_meV_per_atom": 0, "band_gap_eV": 1.48, "magnetic_order": "ferromagnetic", "kind_of_order_is_decided_in_this_method": false}, "notes_on_the_results": {"notes": ["With 2% less and more volume (steps of 0.02 in ln V), and the shape and atoms relaxed, in the same magnetic order, the pressure changes by +1.51 and −1.41 GPa, which is a bulk modulus of 72.9 GPa. Each 1% of volume changes a by 0.33%, b by 0.10% and c by 0.46%, and the angles too.", "The r²SCAN+U gap changes by −23 meV when squeezed and by +20 meV when stretched, so dE/d ln V is 1.07 eV and dE/dP is −14.7 meV per GPa.", "The least direct gap changes by −25 meV when squeezed and by +24 meV when stretched, so its dE/d ln V is 1.23 eV and its dE/dP is −16.9 meV per GPa.", "The integral of the spin density's size, which is 0.20 μB per atom, changes by −0.13% when squeezed and by +0.14% when stretched, so d ln m/d ln V is 0.07. The net moment doesn't change.", "The remaining notes are on the crystal's structure and ground state.", "The magnetic order is undecided, since the lowest states are too close to rank with confidence.", "The gap depends on the order: in r²SCAN+U and on the same k-points, another state, with opposed spins and no net moment, has a gap that is 0.08 eV wider."]}, "run_times": {"this_property": ["r²SCAN+U relaxation in a fixed cell, 11 runs (21 atoms, 160 k-points, spin-polarised): from 52 s (2 steps) to 2.0 min (6 steps) on 16 vCPUs (AMD EPYC), summing to 16 min.", "r²SCAN+U single point with band energies, 3 runs (21 atoms, 160 k-points, spin-polarised): from 40 s to 43 s (both of those: bands at 64 k-points) on 16 vCPUs (AMD EPYC), summing to 2.1 min.", "Together these used 4.8 vCPU-hours."]}}